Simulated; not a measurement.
{"formula": "Ba8SrAu4", "space_group": "C2/m", "property": "orbital make-up of the electronic states", "method": {"name": "r²SCAN, with Löwdin's projections of the states", "program": "our DFT code", "known_error": "In our tests on 61 crystals, our DFT code and VASP agreed within 0.05 eV on a centre and 1 point on a share nine times in ten, but another choice of orbitals often changes a share by 10 to 60% of itself, and typically moves a centre by 0.1 eV, or by 0.3 for an early metal's d and 0.7 for a metal's p."}, "notes": ["Our DFT code projects the states on free atoms' orbitals, made orthogonal by Löwdin's method, and our own script averages over energy, so counts and shares are approximate.", "The values leave out spin–orbit coupling."], "caution": "Some of these results are doubtful; see the notes after them.", "values": {"filled_shells": null, "shares_at_the_fermi_level_percent": null}, "structure": {"cell": {"a": 23.032, "b": 4.744, "c": 15.747, "beta": 130.58}, "sites": [["Ba", "4i", 0.0404, 0, 0.7423], ["Ba", "4i", 0.2953, 0, 0.9305], ["Ba", "4i", 0.334, 0, 0.659], ["Ba", "4i", 0.3678, 0, 0.4079], ["Sr", "2a", 0, 0, 0], ["Au", "4i", 0.1458, 0, 0.4636], ["Au", "4i", 0.3334, 0, 0.1706]], "relaxed_in": "r²SCAN", "starting_structure": "a calculated one from the Alexandria database"}, "ground_state": {"method": "r²SCAN", "program": "our DFT code", "energy_above_hull_meV_per_atom": 20, "magnetic_order": "ferromagnetic", "kind_of_order_is_decided_in_this_method": false}, "notes_on_the_results": {"notes": ["A run for this analysis departs from the ground state's: a moment differs by 0.50 μB. So one of the two isn't converged, or they are in different states. For that reason its figures, which follow, don't count as the crystal's values. Filled states per atom, of the shells that this analysis covers, with their centre, and in brackets their mean energies around the 10% and the 90% mark: Ba 5p, 6.0 electrons at −14.62 eV (−14.77 to −14.51); Au 5d, 9.8 electrons at −4.92 eV (−5.03 to −4.81). Energies are from the Fermi level, and states are counted down to −12 eV, or −17 for Ba 5p. A shell may have gaps between its marks, and a little weight in a distant band can pull either one far out.", "A run for this analysis departs from the ground state's: a moment differs by 0.50 μB. So one of the two isn't converged, or they are in different states. For that reason its figures, which follow, don't count as the crystal's values. States at the Fermi level, per eV and per atom of each element: Ba 5d 0.793, Sr 4d 0.768 and Au 5d 0.023. So the states there are 61% Ba 5d, 7% Sr 4d, 1% Au 5d and 31% in other orbitals. The d shells of Ba and Sr are wide enough to take in part of their neighbours' states, so their shares can be too high. All the states, of both spins, per eV and atom: 0.802 at the Fermi level. Below it they average 0.719 over 0.3 eV and 0.642 over 1.5 eV, and above it 1.008 and 1.615. Within 1.5 eV of the Fermi level, and averaged over about 0.1 eV, that density is highest (2.21) at +0.70 eV. It is lowest (0.18) at the lower end of that range.", "The remaining notes are on the crystal's structure and ground state.", "The magnetic order is undecided, since no order with opposed spins was tried. DFT often gives a metal weak moments that the real one lacks, so this one's may not be real."]}, "run_times": {"this_property": ["Our DFT code, r²SCAN single point with density of states, 4 runs (13 atoms, 8×8×8 k-mesh, 15×15×15 k-mesh for the density of states, spin-polarised): 23 to 44 min each on 16 vCPUs (AMD EPYC), summing to 2.2 h.", "Our DFT code, r²SCAN single point with density of states, 4 runs (13 atoms, 12×12×12 k-mesh, 15×15×15 k-mesh for the density of states, spin-polarised): 39 to 52 min each on 32 vCPUs (AMD EPYC), summing to 3.2 h.", "Together these used 138 vCPU-hours.", "Of these, the runs added for the analysis of the shells (methods run: r²SCAN) used 64 vCPU-hours.", "Of these, the runs added for the analysis of the Fermi level (methods run: r²SCAN) used 73 vCPU-hours.", "A calculation may also rest on runs that weren't added for it."]}}